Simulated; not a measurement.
{"formula": "ThGeO4", "space_group": "I4_1/amd", "property": "Seebeck coefficient against doping and temperature", "of": {"carriers": "holes"}, "method": {"name": "Boltzmann equation at a constant relaxation time, on r²SCAN's bands with spin–orbit coupling", "program": "The DFT code and BoltzTraP2 26.3.1", "known_error": "In our only tests with gaps over 1 eV in r²SCAN, on three oxides and TiCoSb, whose gaps reach 2.2 eV, it fell short of all 14 measured coefficients, typically by a third."}, "notes": ["BoltzTraP2 interpolated the bands from 354 k-points that symmetry leaves distinct, and misses further points near the edges by about 1 meV.", "Each mass is that of one parabolic band with as many holes and the same conductivity or Seebeck coefficient.", "While one sign of carrier conducts, the coefficient depends on how the relaxation time changes with energy, and not on its length. The second set of values has scattering in proportion to the density of states, which in doped crystals missed measurements by more, nearly always falling short, and sometimes had the wrong sign.", "Doping only moves the Fermi level in the static crystal's bands, which is crude at 10²¹ per cm³. Phonon drag and polarons are left out, and whether the crystal can be so doped or so heated isn't calculated.", "The remaining notes are on the crystal's structure and ground state.", "The gap in r²SCAN is typically 20 to 30% too narrow, by our tests."], "caution": "Some of these results are doubtful; see the notes after them.", "values": {"net_doping_per_cm3": [1e+18, 1e+19, 1e+20, 1e+21], "seebeck_coefficient_microvolt_per_K": {"300 K": [733, 535, 339, 156], "600 K": [797, 599, 400, 202], "900 K": [821, 623, 424, 224]}, "seebeck_coefficient_with_scattering_by_density_of_states_microvolt_per_K": {"300 K": [667, 469, 279, 133], "600 K": [784, 586, 389, 203], "900 K": [817, 619, 420, 223]}, "seebeck_coefficient_by_axis_microvolt_per_K": {"a": {"300 K": [735, 537, 340, 157], "600 K": [798, 599, 401, 202], "900 K": [820, 622, 423, 223]}, "c": {"300 K": [673, 475, 279, 96], "600 K": [765, 567, 370, 186], "900 K": [859, 661, 464, 282]}}, "conductivity_over_relaxation_time_1e18_per_ohm_m_s": {"300 K": [0.022, 0.22, 2.2, 21], "600 K": [0.02, 0.2, 1.9, 19], "900 K": [0.017, 0.17, 1.7, 17]}, "conductivity_over_relaxation_time_by_axis_1e18_per_ohm_m_s": {"a": {"300 K": [0.033, 0.33, 3.3, 31], "600 K": [0.029, 0.29, 2.9, 28], "900 K": [0.025, 0.25, 2.5, 24]}, "c": {"300 K": [0.0016, 0.016, 0.15, 1.0], "600 K": [0.00091, 0.0091, 0.089, 0.75], "900 K": [0.0008, 0.008, 0.08, 0.76]}}, "fermi_level_below_the_valence_band_top_eV": {"300 K": [-0.15, -0.09, -0.03, 0.05], "600 K": [-0.36, -0.24, -0.12, 0.01], "900 K": [-0.59, -0.41, -0.23, -0.04]}, "conductivity_mass_in_electron_masses": {"300 K": [1.3, 1.3, 1.3, 1.3], "600 K": [1.4, 1.4, 1.4, 1.5], "900 K": [1.6, 1.6, 1.6, 1.7]}, "seebeck_mass_in_electron_masses": {"300 K": [6.4, 6.4, 6.4, 6.4], "600 K": [5.2, 5.2, 5.2, 4.9], "900 K": [4.2, 4.2, 4.2, 3.9]}, "highest_power_factor_over_relaxation_time_1e10_W_per_m_K2_s": {"300 K": 51, "600 K": 77, "900 K": 83}, "doping_at_that_power_factor_per_cm3": {"300 K": 1e+21, "600 K": 1e+21, "900 K": 1e+21}, "seebeck_coefficient_at_that_power_factor_microvolt_per_K": {"300 K": 158, "600 K": 202, "900 K": 224}, "gap_of_these_bands_eV": 4.63}, "structure": {"origin_choice": 2, "cell": {"a": 7.258, "c": 6.556}, "sites": [["Th", "4a", 0, 0.75, 0.125], ["Ge", "4b", 0, 0.25, 0.375], ["O", "16h", 0, 0.0682, 0.1981]], "relaxed_in": "r²SCAN", "starting_structure": "a measured one from the Crystallography Open Database"}, "ground_state": {"method": "r²SCAN", "program": "dft", "energy_above_hull_meV_per_atom": 0, "magnetic_order": "none"}, "notes_on_the_results": {"notes": ["The bands have a gap of 4.63 eV, against a gap of 4.71 eV without spin–orbit coupling. r²SCAN puts empty f bands too low and filled ones too high, so these results would be unreliable if the narrow f bands of Th lay near a band edge, which this calculation doesn't tell.", "Within 0.3 eV of their top, the valence bands have maxima at the zone-boundary point k = (1, 0, 0) (one valley, shared by 2 bands), at Γ (one valley, 0.27 eV lower) and at Γ (one valley, 0.29 eV lower). Here k is in the reciprocal axes of the conventional cell. Valleys with a barrier of under 15 meV between them count as one.", "The values without an axis are for grains of all orientations side by side. It can conduct under 5% as well along c as it does at best, so the coefficient there is of little use.", "The highest power factor is sought among the dopings of 10¹⁷ to 10²¹ per cm³ that give the coefficient the carriers' own sign, and leave the Fermi level within 0.5 eV of the gap. At 600 and 900 K it is still rising at one of those limits."]}, "run_times": {"this_property": ["r²SCAN+SOC single point with band energies, 4 runs (12 atoms, 4×4×4 k-mesh): from 11 s (bands at 30 k-points) to 36 s (bands at 221 k-points) on 16 vCPUs (AMD EPYC), summing to 81 s.", "BoltzTraP2, band interpolation and Boltzmann transport (12 atoms, 11 bands, 354 irreducible k-points): 12 s on 4 vCPUs (AMD EPYC).", "BoltzTraP2, band interpolation and search for valleys (12 atoms, 11 bands, 354 irreducible k-points): 9 s on 4 vCPUs (AMD EPYC).", "Together these used 23 vCPU-minutes."]}}